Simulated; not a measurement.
{"formula": "PbGa2Br8", "space_group": "C2/m", "property": "effective masses", "method": {"name": "r²SCAN+rVV10 without spin–orbit coupling or phonons, as the bare bands' conductivity masses, averaged over each edge's carriers at 300 K", "program": "The DFT code and BoltzTraP2 26.3.1"}, "notes": ["A carrier's mass is the harmonic mean over directions.", "The distance to the next band is the least at one k-point, among the states within 0.1 eV of the edge.", "Spin–orbit coupling on its heavy atoms can change the masses markedly.", "Coordinates of k are in the reciprocal axes of the conventional cell.", "The remaining notes are on the crystal's structure and ground state.", "Without spin–orbit coupling, the gap in r²SCAN+rVV10 of a halide of Tl or Pb is typically about 10% too narrow.", "With spin–orbit coupling a gap in r²SCAN+rVV10 is usually too narrow, so it needn't be nearer the real one than the gap without."], "caution": "Some of these results are doubtful; see the notes after them.", "structure": {"cell": {"a": 14.122, "b": 8.022, "c": 6.66, "beta": 96.64}, "sites": [["Pb", "2a", 0, 0, 0], ["Ga", "4i", 0.1854, 0, 0.6333], ["Br", "4i", 0.1849, 0, 0.2791], ["Br", "4i", 0.3413, 0, 0.7748], ["Br", "8j", 0.0983, 0.2331, 0.73]], "relaxed_in": "r²SCAN+rVV10", "starting_structure": "a calculated one from the Open Quantum Materials Database"}, "values": {"electron_mass_mₑ": 0.82, "electron_masses_by_direction_mₑ": {"at 3° from the normal to the bc plane": 0.51, "along b": 0.78, "at 3° from c": 2.3}, "electron_density_of_states_mass_mₑ": 1.5, "effective_density_of_conduction_states_at_300_K_per_cm3": 4.7e+19, "conduction_bottom_at": "near k = (0, 0, 0.22)", "distance_to_the_next_conduction_band_eV": 0.34, "hole_mass_mₑ": 3.5, "hole_masses_by_direction_mₑ": {"at 12° from the normal to the bc plane": 2.0, "along b": 5.0, "at 12° from c": 7.1}, "hole_density_of_states_mass_mₑ": 7.7, "effective_density_of_valence_states_at_300_K_per_cm3": 5.4e+20, "valence_top_at": "near k = (0.73, 0.07, −0.18)", "distance_to_the_next_valence_band_eV": 0.06}, "ground_state": {"method": "r²SCAN+rVV10", "program": "dft", "energy_above_hull_meV_per_atom": 21, "magnetic_order": "none"}, "notes_on_the_results": {"notes": ["The remaining notes are on the crystal's structure and ground state.", "The crystal's relaxation moved far from the starting structure.", "The crystal lies 21 meV per atom above another structure of this formula, one from Alexandria in space group C2/c."], "on_the_method": {"known_error": "We have no test on bands as narrow as its holes', whose masses depend strongly on the functional, and whose real carriers often hop as small polarons."}}, "run_times": {"this_property": ["r²SCAN+rVV10 single point with band energies, 5 runs (11 atoms, 30 k-points): from 10 s (bands at 48 k-points) to 24 s (bands at 287 k-points) on 16 vCPUs (Intel Xeon), summing to 91 s.", "r²SCAN+rVV10 single point with band energies (11 atoms, 30 k-points, bands at 2 k-points): 10 s on 4 vCPUs (Intel Xeon).", "BoltzTraP2, band interpolation and Boltzmann transport (11 atoms, 8 bands, 550 irreducible k-points): 6 s on 4 vCPUs (AMD EPYC).", "Together these used 25 vCPU-minutes."]}}